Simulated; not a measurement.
{"formula": "Ba6As2NS", "space_group": "P2_1/c", "property": "electric field gradients and quadrupole couplings", "method": {"name": "r²SCAN+rVV10", "program": "dft", "known_error": "In our tests on 74 crystals, none a known magnet or with a U, 83 quadrupole couplings lay typically 10% from the measured ones, but small ones can be far off, and in four salts with nearly degenerate d orbitals Fe's Mössbauer splittings were mostly 1.6 to 3 times too large."}, "notes": ["The gradients are for atoms at rest. Vzz is the tensor's principal value of largest size. A coupling is the size of eQVzz/h, for the isotope's tabulated quadrupole moment Q (Stone, IAEA, INDC(NDS)-0833, 2021). A site's number counts its element's sites in the structure's order.", "At Ba1, Ba2, Ba3, N and S, a coarser mesh of k-points may change the gradient by up to a quarter, or by 0.04 × 10²¹ V/m² where it is small.", "The gradients are those of the magnetic state, whose order, uneven filling of the orbitals or slight distortion can give a site a gradient or an asymmetry that the structure's symmetry forbids. Where it makes a site's atoms differ, the largest is given. An NQR line leaves out the hyperfine field of that order, which would split it."], "caution": "Some of these results are doubtful; see the notes after them.", "structure": {"cell": {"a": 7.417, "b": 8.446, "c": 13.2, "beta": 124.26}, "sites": [["Ba", "4e", 0.1041, 0.2067, 0.4391], ["Ba", "4e", 0.2408, 0.6747, 0.4394], ["Ba", "4e", 0.3557, 0.0427, 0.233], ["As", "4e", 0.204, 0.0952, 0.7485], ["N", "2a", 0, 0, 0], ["S", "2d", 0.5, 0, 0.5]], "relaxed_in": "r²SCAN+rVV10", "starting_structure": "a calculated one from the Alexandria database"}, "values": {"sites": {"Ba1": {"Vzz_1e21_V_per_m2": -18.1, "asymmetry": 0.41, "isotope": "137Ba", "quadrupole_coupling_size_MHz": 103, "highest_NQR_line_MHz": 53.1}, "Ba2": {"Vzz_1e21_V_per_m2": -15.4, "asymmetry": 0.15, "isotope": "137Ba", "quadrupole_coupling_size_MHz": 87.6, "highest_NQR_line_MHz": 44.0}, "Ba3": {"Vzz_1e21_V_per_m2": 15.8, "asymmetry": 0.74, "isotope": "137Ba", "quadrupole_coupling_size_MHz": 90.0, "highest_NQR_line_MHz": 49.0}, "As": {"Vzz_1e21_V_per_m2": -3.03, "asymmetry": 0.69, "Vzz_axis": "at 40° to its shortest bond (to Ba)", "isotope": "75As", "quadrupole_coupling_size_MHz": 22.8, "highest_NQR_line_MHz": 12.3}, "N": {"Vzz_1e21_V_per_m2": 0.9, "asymmetry": 0.88, "isotope": "14N", "quadrupole_coupling_size_MHz": 0.446, "highest_NQR_line_MHz": 0.433}, "S": {"Vzz_1e21_V_per_m2": -1.53, "asymmetry": 0.97, "isotope": "33S", "quadrupole_coupling_size_MHz": 2.57, "highest_NQR_line_MHz": 1.47}}}, "ground_state": {"method": "r²SCAN+rVV10", "program": "dft", "energy_above_hull_meV_per_atom": 66, "magnetic_order": "ferromagnetic", "kind_of_order_is_decided_in_this_method": false}, "notes_on_the_results": {"notes": ["By Löwdin's projections, As's p orbital along the axis of Vzz holds 1.33 electrons, and the two across it 1.33 each on average. These counts move charge from anions to cations, so they compare only between sites with like neighbours, and to about 0.03 electron. In our tests an imbalance of under 0.2 electron followed the gradient poorly.", "Where the asymmetry is near 1, Vzz's sign and axis say little.", "The remaining notes are on the crystal's structure and ground state.", "The magnetic order is undecided, since a rougher run with opposed spins, which are slight within the atomic spheres, ended near or below parallel spins and wasn't followed up. DFT often gives a metal weak moments that the real one lacks, so this one's may not be real."]}, "run_times": {"this_property": ["r²SCAN+rVV10 single point with electric field gradients, 2 runs (20 atoms, spin-polarised): 87 s (140 k-points) and 3.2 min (300 k-points) on 16 vCPUs (Intel Xeon).", "r²SCAN+rVV10 single point (20 atoms, 140 k-points, spin-polarised): 2.2 min on 16 vCPUs (Intel Xeon).", "Together these used 1.8 vCPU-hours."]}}